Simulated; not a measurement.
{"formula": "Ba2PaAs3", "space_group": "C2/m", "property": "spin–orbit splittings at the band edges", "method": {"name": "r²SCAN with spin–orbit coupling", "program": "dft", "known_error": "In our tests on 11 semiconductors with no atom heavier than tellurium, r²SCAN's split-off energies were typically 5% under the measured ones (in Carrier and Wei, arXiv:cond-mat/0403409), while its gaps are usually too narrow, and its spin splittings have had only one test against measurement (Sakano et al., arXiv:1205.3005)."}, "notes": ["The bands, and so the gap, were made self-consistent with spin–orbit coupling, with no atom moved.", "The crystal has an inversion, which with time reversal keeps every level twofold, so no band's spins are split.", "Coordinates of k are in the reciprocal axes of the conventional cell.", "The remaining notes are on the crystal's structure and ground state.", "Few compounds of Pa have been made, so a missing competing phase is likelier than usual."], "caution": "Some of these results are doubtful; see the notes after them.", "structure": {"cell": {"a": 7.685, "b": 13.291, "c": 7.888, "beta": 109.04}, "sites": [["Ba", "2a", 0, 0, 0], ["Ba", "2d", 0, 0.5, 0.5], ["Ba", "4g", 0, 0.3405, 0], ["Pa", "4h", 0, 0.1677, 0.5], ["As", "4i", 0.2002, 0, 0.7074], ["As", "8j", 0.2441, 0.1848, 0.289]], "relaxed_in": "r²SCAN+rVV10", "starting_structure": "a calculated one from the Alexandria database"}, "values": {"r²SCAN_gap_without_the_coupling_eV": 0.94, "r²SCAN_gap_with_the_coupling_eV": 0.93, "valence_top_at": "Γ", "conduction_bottom_at": "zone-boundary point k = (0, 1, 0)", "valence_spin_splitting_meV": 0, "valence_spin_splitting_coefficient_α_eV_Å": 0, "conduction_spin_splitting_meV": 0, "conduction_spin_splitting_coefficient_α_eV_Å": 0}, "ground_state": {"method": "r²SCAN+rVV10", "program": "dft", "energy_above_hull_meV_per_atom": 0, "magnetic_order": "none"}, "notes_on_the_results": {"notes": ["Without the coupling, the valence edge at Γ has three levels within 160 meV. With it, the second pair of levels there lies 117 meV lower than the first, and the third 224 meV lower. The closest fit to one threefold level has a split-off energy of 127 meV. That doesn't count as a value, since without the coupling another level lies only 141 meV beyond them, and may be among those pairs.", "Without the coupling, the conduction edge isn't a threefold level that lies clear of the other bands, so it gets no split-off energy.", "The remaining notes are on the crystal's structure and ground state.", "At its size, the gap in r²SCAN+rVV10 is typically 20 to 40% too narrow, by our tests, and can be under half the real one."]}, "run_times": {"this_property": ["r²SCAN single point, 2 runs (12 atoms): 14 s (3×3×3 k-mesh) and 57 s (96 k-points) on 4 vCPUs (Intel Xeon).", "r²SCAN single point with band energies, 2 runs (12 atoms, 63 k-points): 16 s (bands at 94 k-points) and 22 s (bands at 39 k-points) on 16 vCPUs (Intel Xeon).", "r²SCAN+SOC single point with band energies (12 atoms, 36 k-points, with a search for the band edges over many further k-points): 27 s on 16 vCPUs (AMD EPYC).", "Together these used 22 vCPU-minutes."]}}